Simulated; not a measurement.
{"formula": "Gd0.875Y0.125VO4", "space_group": "I4_1/amd", "property": "random alloy", "of": {"alloy": "Gd1-xYxVO4", "x": 0.125}, "method": {"name": "r²SCAN on a special quasirandom cell of 96 atoms, at 0 K and without the entropy of mixing; the gap is HSE06's without spin–orbit coupling, from that cell's highest filled level to its lowest empty one", "program": "The DFT code, and icet 4.0 for the arrangement"}, "notes": ["The gap is that of one small arrangement, whose outermost levels may lie on a few atoms, so it can differ in a larger cell.", "In our tests two codes' mixing energies differed by up to 1.3 meV per atom, which here would be 0.07 eV in the interaction parameter.", "r²SCAN can choose the wrong magnetic order for an end member, or give one to a crystal that really has none.", "The cell holds only 2 Y atoms, so it is a rough stand-in for a random alloy.", "The distances are means over each shared site's 8 nearest atoms.", "The formation energy is relative to ferromagnetic hcp Gd, hcp Y (ferromagnetic in r²SCAN, unlike the real metal; the moments lower that metal by about 40 meV per Y atom), bcc V and O₂ molecules."], "values": {"band_gap_eV": 4.52, "mixing_energy_meV_per_atom": 0.3, "interaction_parameter_eV_per_shared_site": 0.016, "formation_energy_eV_per_atom": -3.256, "net_spin_moment_μB_per_atom": 0.0, "mean_sizes_of_spin_moments_in_atomic_spheres_μB": {"Gd": 6.88}, "density_g_per_cm3": 5.33, "volume_Å3_per_atom": 13.69, "volume_above_vegards_law_percent": 0.0, "mean_nearest_neighbour_distances_Å": {"Gd–O": 2.4, "Y–O": 2.38}}, "structure": {"origin_choice": 2, "cell": {"a": 7.203, "c": 6.334}, "sites": [[{"Gd": 0.875, "Y": 0.125}, "4a", 0, 0.75, 0.125], ["V", "4b", 0, 0.25, 0.375], ["O", "16h", 0, 0.0674, 0.203]], "relaxed_in": "r²SCAN", "starting_structure": "one between the relaxed GdVO4 and YVO4, both begun in the structure of GdVO4, which is a measured one from the Crystallography Open Database"}, "ground_state": {"method": "r²SCAN", "program": "dft", "energy_above_hull_meV_per_atom": 0}, "notes_on_the_results": {"notes": ["The cell's spins were started in the antiferromagnetic order that was found for GdVO4. No other start was tried, so a lower state may exist, and a real alloy's spins may be disordered. The mixing energy is taken from each end member's own lowest state, which for YVO4 has no moments.", "The search for the arrangement kept half of the Y atoms on the sites of each direction of spin, as a random alloy has them on average.", "The structure is the supercell's average, in GdVO4's symmetry, and the atoms lie up to 0.03 Å from its sites. A learned potential took the relaxation's first steps, and DFT finished it."], "on_the_method": {"known_error": "In our tests on 35 oxides of early transition metals to which it gave over 4 eV, HSE06's gap was always wider than the measured one, mostly an edge of absorption, by 1.0 eV on average."}}, "run_times": {"this_property": ["r²SCAN single point, 10 runs (spin-polarised): from 5 s (12 atoms, 4×4×4 k-mesh) to 24 s (12 atoms, 6×6×6 k-mesh) on 4 vCPUs, summing to 2.2 min.", "r²SCAN single point (96 atoms, 36 k-points, spin-polarised): 5.7 min on 16 vCPUs (Intel Xeon).", "r²SCAN relaxation, 2 runs (12 atoms, spin-polarised, 6 steps): 19 s (4×4×4 k-mesh) and 19 s (32 k-points) on 4 vCPUs (Intel Xeon).", "r²SCAN relaxation (96 atoms, 8 k-points, spin-polarised, 6 steps): 5.4 min on 16 vCPUs (Intel Xeon).", "r²SCAN single point with band energies, 3 runs (spin-polarised): from 14 s (12 atoms, 6×6×6 k-mesh, bands at 60 k-points) to 18 min (96 atoms, 36 k-points, bands at 36 k-points) on 16 vCPUs, summing to 34 min.", "r²SCAN single point with band energies (12 atoms, 6×6×6 k-mesh, bands at 4 k-points, spin-polarised): 25 s on 4 vCPUs (Intel Xeon 6975P-C).", "The learned potential PET-OMat, first guess at the structure, which DFT may not use (12 atoms): 8 s on 4 vCPUs (AMD EPYC).", "r²SCAN single point, 2 runs (12 atoms): 10 s (256 k-points) and 11 s (4×4×4 k-mesh, spin-polarised) on 4 vCPUs (Intel Xeon).", "r²SCAN relaxation (12 atoms, 4×4×4 k-mesh, 6 steps): 11 s on 4 vCPUs (Intel Xeon).", "r²SCAN single point with band energies, 3 runs (12 atoms, 4×4×4 k-mesh): from 8 s (bands at 9 k-points) to 14 s (bands at 60 k-points) on 4 vCPUs (Intel Xeon), summing to 30 s.", "The learned potential PET-OMat, relaxations of the shaken end members, with the choice of their supercell (96 atoms): 37 s on 4 vCPUs (AMD EPYC).", "icet and the learned potential PET-OMat, search for a special quasirandom structure, and its relaxation to start DFT from, 2 runs (96 atoms): 22 to 31 s each on 4 vCPUs (AMD EPYC).", "HSE06 single point with band energies (96 atoms, 8 k-points, bands at 1 k-point, spin-polarised): 18 min on 32 vCPUs (Intel Xeon).", "Together these used 22 vCPU-hours.", "Its runs, timed or not, include those on its pure end members."]}}